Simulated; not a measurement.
{"formula": "MnSe2O5", "space_group": "C2/c", "property": "refractive index and optical absorption", "method": {"name": "r²SCAN+U by independent particles, moved to HSE06's gap, without excitons, local fields, phonons or spin–orbit coupling", "program": "dft", "known_error": "We have no test on magnets, and in our tests on 54 other crystals with direct gaps over 1.2 eV, it missed the refractive index measured below the gap by 3% on average."}, "notes": ["In a magnet one shift for all transitions is crude, and those within an ion's own shell, which colour many such crystals, are missing.", "The onsets share the error of HSE06's gap. In our tests on eight chalcogenides of divalent manganese, HSE06 missed the measured gap by 0.3 eV on average, and was about 1 eV too narrow in the one oxide.", "The remaining notes are on the crystal's structure and ground state.", "In our tests on oxides of divalent Mn or Ni, the gap in r²SCAN with a U was mostly too narrow, by up to 1.8 eV.", "r²SCAN+U can choose the wrong magnetic order, or give one to a crystal that really has none."], "structure": {"cell": {"a": 8.039, "b": 10.951, "c": 5.881, "beta": 118.28}, "sites": [["Mn", "4e", 0, 0.0815, 0.25], ["Se", "8f", 0.1492, 0.3577, 0.1217], ["O", "4e", 0, 0.4203, 0.25], ["O", "8f", 0.154, 0.0663, 0.6712], ["O", "8f", 0.1901, 0.2146, 0.2282]], "relaxed_in": "r²SCAN+U (U = 1.7 eV on Mn)", "starting_structure": "a calculated one from the Materials Project"}, "values": {"refractive_index_at_long_wavelengths": 1.94, "electronic_permittivity": 3.76, "refractive_index_at_589_nm": 1.99, "refractive_index_at_589_nm_by_polarisation": {"perpendicular to the ab plane": 1.83, "along b": 2.04, "along a": 2.09}, "birefringence_at_long_wavelengths": 0.233, "birefringence_at_589_nm": 0.266, "abbe_number": 25, "onset_of_direct_absorption_at_1_per_μm_eV": 3.77, "onset_above_band_gap_eV": 0.06, "onset_of_direct_absorption_at_10_per_μm_eV": 4.95, "direct_absorption_at_589_nm_per_μm": 0, "efficiency_of_an_ideal_solar_cell_0.5_μm_thick_by_direct_absorption_percent": 0.3}, "ground_state": {"method": "r²SCAN+U", "program": "dft", "energy_above_hull_meV_per_atom": 0, "magnetic_order": "antiferromagnetic"}, "notes_on_the_results": {"notes": ["Every transition is moved up by 0.96 eV, which makes the least direct gap 3.77 eV, as in HSE06. The band gap in HSE06 is 3.72 eV, and without phonons nothing is absorbed between the two.", "The transition across r²SCAN+U's least direct gap is weak: its Kane energy 2|p|²/m is 0.09 eV, as a mean over polarisations. The first transition at that point whose mean Kane energy is 1 eV or more lies 2.10 eV higher.", "The polarisations' onsets lie close together: their spread, from where one reaches 1 per μm to where all do, is 0.06 eV.", "Up to 11 eV, the mean ε₂, smoothed, has peaks of 0.56 at 3.9 eV, 3.9 at 5.9 eV and 3.9 at 8.7 eV."]}, "run_times": {"this_property": ["HSE06 single point with band energies (32 atoms, 18 k-points, bands at 4 k-points, spin-polarised): 1.7 min on 16 vCPUs (AMD EPYC).", "r²SCAN+U single point with independent-particle optics, 2 runs (32 atoms, 90 k-points, spin-polarised): 1.7 min (1 k-point for the optics, 71 empty bands) and 52 min (117 empty bands) on 16 vCPUs (AMD EPYC).", "Together these used 15 vCPU-hours."]}}